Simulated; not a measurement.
{"film": "amorphous In–Ga–Zn oxide (In:Ga:Zn = 5:1:6)", "defect": "one added H", "method": "Plane-wave PAW DFT in VASP 6.6.1, with the potentials In_d, Ga_d_GW, Zn, O and H, at 450 eV, in a periodic amorphous cell of about 72 metal atoms, made self-consistent at the one k-point (¼, ¼, ¼). Each run begins with a rough one in PBEsol, which in a charged cell gives a BRMIX warning, as it starts from neutral atoms. Every run is a single point at a structure that r²SCAN relaxed in our DFT code, in a cell that a learned potential had quenched. A defect's structure is a minimum from a search about one site. It needn't be the lowest there, nor its charge the stable one. The cell has one defect for about 100 O, and a uniform background cancels any charge. Its O are matched to the perfect film's by the least movement, which also names any vacant site, and a distance from the defect is from the nearest of that site and its H. r²SCAN and LAK are meta-GGAs, and HSE06 is a screened hybrid. A quadrupole coupling, as NMR sees it, is C_Q = eQV_zz/h, where V_zz is the largest principal value in size of the electric field gradient at the nucleus, with the atoms at rest and no spin. η is that tensor's asymmetry, from 0 to 1, and near 1 the sign of C_Q means little. Q is 2.85783 for ²H, −25.58 for ¹⁷O, 772 for ¹¹⁵In, 107 for ⁷¹Ga and 122 for ⁶⁷Zn, in mb (Pyykkö, Mol. Phys. 116, 1328, 2018), the last good to 8%. The cores are frozen, so their polarisation is left out. The atoms described are any H, any hydroxyl's O, the nearest metal to any H on metal and, where electrons are trapped, the nearby metal or pair of metals whose spheres gain most s electrons in r²SCAN. Beside an H, those must also match the metals that hold the electrons in our DFT code. If that leaves no O or no metal, the most changed one is added, which is that within 4 Å whose 1s level the defect moves most, up or down. In, Ga and Zn count as bonded to O within 2.65, 2.35 and 2.5 Å, and to H within 2.45, 2.2 and 2.25, and H to O within 1.3.", "film's_making": "The film is modelled by 7 cubic, periodic and stoichiometric cells of 162 atoms, with no surface and no hydrogen of their own. A learned potential cooled each from a melt, at 10 K/ps from 1,900 to 700 K, at no pressure. 1 more of this film's cells was dropped for beginning to crystallise. r²SCAN relaxed the cells to zero pressure, though a cube keeps a shear stress of about 1 GPa, and aged them: it put a vacancy (neutral, and +2) or a proton at each O, or a hydride beside each metal atom, relaxed, undid that and relaxed again, and kept any form that was over 0.04 eV lower with no O–O or metal–metal bond. A wider search can still find lower ones. A sputtered or ALD film isn't made so, and its structure may differ.", "known_errors": "Against PySCF's r²SCAN with all electrons in 11 small molecules, the gradients at In, Ga and Zn were on average 10 to 12% too small with the usual potentials, and 2 to 4% with semicore ones, which free the next s and p shells. With either they were about 4% too small at O, and 3% too large at H. In four cells of amorphous InGaZnO₄, semicore potentials raised In's by 10%, Ga's by 9% and Zn's by 4%. No value here is corrected for that. In five defects' cells with the usual potentials, a cutoff of 600 eV or four k-points moved an element's in r²SCAN by under 1% on average. No larger cell was tried, and no second code has repeated a film.", "lab_check": "Against seven measured couplings of Zn, Ga and O in crystalline oxides and hydroxides, r²SCAN's median miss was 20%, which misses our bar of 15%, LAK's 20% and HSE06's 18%. r²SCAN's were 20 to 26% too small at three Ga, 43% at the one Zn, and up to 17% too large at three O. With semicore potentials, which we tried afterwards, its median miss was 18%. We found none at In or H, or in a film.", "series": "Quadrupole couplings: added H atoms in amorphous In–Ga–Zn oxide (In:Ga:Zn = 5:1:6)", "cell": {"name": "cell 6, site 120", "atoms_with_no_defect": "In30 Ga6 Zn36 O90", "side_Å": 12.75, "film's_density_g/cm³": 6.14}, "charge": "+1", "hydrogen_is": "a hydroxyl", "atoms_within_4_Å_of_the_defect_or_described_below,_by_their_numbers_in_this_cell,_xyz_in_Å": "H 162: 0.00 0.00 0.00; O 148: 0.46 -0.32 -0.82; O 85: -1.14 0.89 1.15; Ga 34: -0.31 2.48 0.84; In 12: 0.17 0.98 -2.46; O 120: -0.76 -2.55 0.76; In 23: 2.44 -1.11 -0.95; O 87: -2.65 -0.77 -0.83; In 4: -1.12 -2.37 -1.24; O 132: -0.09 2.71 -1.03; O 125: 1.29 2.36 1.73; Zn 55: -1.38 0.01 2.95; In 0: -3.16 0.76 0.59; O 72: -1.05 -1.36 -3.05; O 100: 1.14 -2.97 -1.49; Zn 46: 2.95 1.81 1.00; O 155: 3.54 0.55 -0.39; O 151: 2.08 1.86 -2.66; Zn 42: -2.83 -2.30 1.41; O 98: -1.61 1.60 -3.25; O 153: -3.16 -0.61 2.36; Zn 45: 1.73 3.33 -1.38", "nuclei": [{"nucleus": "²H of atom 162", "is": "a hydroxyl's H", "neighbours_(and_how_many_O_each_metal_has)": "nearest O at 0.991 and 1.85 Å; its O has In at 2.12 Å (5 O), In at 2.14 Å (5 O), In at 2.63 Å (6 O)", "C_Q_MHz": {"r²SCAN": 0.221, "LAK": 0.219, "HSE06": 0.221}, "η": {"r²SCAN": 0.04, "LAK": 0.04, "HSE06": 0.04}}, {"nucleus": "¹⁷O of atom 148", "is": "a hydroxyl's O", "neighbours_(and_how_many_O_each_metal_has)": "In at 2.12 Å (5 O), In at 2.14 Å (5 O), In at 2.63 Å (6 O); H at 0.991 Å", "from_the_defect_Å": 0.99, "in_the_perfect_film": "In at 2.03 Å (5 O), In at 2.05 Å (5 O), In at 2.24 Å (6 O)", "moved_from_there_Å": 0.2, "in_the_perfect_film_in_r²SCAN": {"C_Q_MHz": 4.59, "η": 0.42}, "C_Q_MHz": {"r²SCAN": -5.63, "LAK": -5.79, "HSE06": -5.67}, "η": {"r²SCAN": 0.91, "LAK": 0.84, "HSE06": 0.94}}, {"nucleus": "¹¹⁵In of atom 12", "is": "the most changed metal within 4 Å", "neighbours": "O at 2.05, 2.11, 2.12, 2.22 and 2.26 Å; nearest metal Zn at 3.01 Å", "from_the_defect_Å": 2.66, "in_the_perfect_film": "O at 2.03, 2.06, 2.12, 2.24 and 2.25 Å; nearest metal Zn at 2.98 Å", "moved_from_there_Å": 0.08, "in_the_perfect_film_in_r²SCAN": {"C_Q_MHz": -206, "η": 0.81}, "C_Q_MHz": {"r²SCAN": -220, "LAK": -219, "HSE06": -231}, "η": {"r²SCAN": 0.61, "LAK": 0.6, "HSE06": 0.58}}], "other_atoms_within_4_Å": {"columns": "the atom (and its neighbours), its distance from the defect in Å, C_Q in MHz in the perfect film in r²SCAN, the same here in r²SCAN, LAK and HSE06, and η here in r²SCAN", "rows": ["O 85 (InGaZn) 1.85 5.04 3.31 3.11 3.46 0.67", "Ga 34 (4 O) 2.63 21.1 15.7 15.7 16.4 0.47", "O 120 (In2Zn2) 2.77 5.91 5.71 5.34 5.95 0.27", "In 23 (5 O) 2.85 -121 125 125 133 0.54", "O 87 (In4) 2.88 1.80 2.19 2.03 2.30 0.79", "In 4 (6 O) 2.90 -329 -300 -299 -316 0.18", "O 132 (InGaZn2) 2.90 -2.70 -2.72 -2.59 -2.84 0.53", "O 125 (GaZn2) 3.20 5.15 5.13 4.86 5.26 0.81", "Zn 55 (4 O) 3.26 18.3 17.0 17.3 17.6 0.90", "In 0 (5 O) 3.31 277 270 266 286 0.56", "O 72 (In2Ga) 3.50 4.66 3.93 3.61 4.16 0.50", "O 100 (In4) 3.51 -3.40 -2.71 -2.48 -2.92 0.17", "Zn 46 (4 O) 3.60 -25.9 -24.7 -24.9 -26.0 0.28", "O 155 (In2Zn2) 3.60 -2.50 -2.77 -2.58 -2.98 0.94", "O 151 (In2Zn3) 3.85 2.65 2.81 2.63 2.97 0.21", "Zn 42 (4 O) 3.91 17.0 19.2 19.7 19.5 0.15", "O 98 (In3Zn) 3.97 3.82 3.64 3.31 3.92 0.48", "O 153 (In2Zn2) 3.99 -2.31 -1.99 -1.88 -2.12 0.77", "Zn 45 (4 O) 3.99 26.3 27.6 28.2 28.0 0.40"]}, "run_times": ["r²SCAN ground state, with core levels and field gradients, in VASP, 2 runs (162 to 163 atoms): 605 to 634 s each on 16 vCPUs (AMD EPYC, Intel Xeon).", "LAK ground state, with core levels and field gradients, in VASP (163 atoms): 1,002 s on 16 vCPUs (AMD EPYC).", "HSE06 ground state, with core levels and field gradients, in VASP (163 atoms): 3,410 s on 16 vCPUs (AMD EPYC)."]}